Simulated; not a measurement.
{"formula": "GeB4O7", "space_group": "Pmn2_1", "property": "relaxed structure and formation energy", "method": {"name": "r²SCAN", "program": "dft", "known_error": "On oxides and halides in our tests, it missed measured formation enthalpies by 0.07 eV per atom and volumes by 1% on average. Its competing phases and elements may have used any of our builds. Put on one zero, their energies agreed within 0.13 meV per atom in nine of ten, but about one magnetic run in fifty ended in another state."}, "notes": ["A learned potential took the relaxation's first steps, and DFT finished it. No distortion of lower symmetry was looked for, except any that an order of spins or orbitals brings, so the crystal may be unstable against one.", "The hull is built from a list of measured and predicted phases of these elements, in the same method. Most of those were relaxed by a learned potential and then loosely by DFT, which in a few left the potential's cell as it was.", "A label such as B1 counts that element's sites, in the structure's order.", "Our list of phases has no other structure of this formula, so none was compared.", "The gap in r²SCAN is typically 20 to 30% too narrow, by our tests."], "structure": {"cell": {"a": 10.705, "b": 4.404, "c": 4.212}, "sites": [["Ge", "2a", 0, 0.1745, 0], ["B", "4b", 0.1227, 0.6724, 0.3801], ["B", "4b", 0.2496, 0.8264, 0.8468], ["O", "2a", 0, 0.7861, 0.2727], ["O", "4b", 0.135, 0.3509, 0.2941], ["O", "4b", 0.1413, 0.7128, 0.7086], ["O", "4b", 0.2215, 0.8655, 0.2027]], "relaxed_in": "r²SCAN", "before_relaxation": {"source": "a calculated one from the Alexandria database", "space_group": "Pmn2_1", "cell": {"a": 10.835, "b": 4.448, "c": 4.256}, "sites": [["Ge", "2a", 0, 0.1684, 0], ["B", "4b", 0.1228, 0.6723, 0.3836], ["B", "4b", 0.2492, 0.8265, 0.8501], ["O", "2a", 0, 0.78, 0.2759], ["O", "4b", 0.1372, 0.3527, 0.3001], ["O", "4b", 0.1402, 0.719, 0.7114], ["O", "4b", 0.2202, 0.8673, 0.2053]]}}, "values": {"formation_energy_eV_per_atom": -2.313, "energy_above_hull_meV_per_atom": 33, "cohesive_energy_eV_per_atom": 6.36, "band_gap_eV": 4.74, "gap_is_direct": false, "least_direct_gap_eV": 5.41, "density_g_per_cm3": 3.81, "volume_Å3_per_atom": 8.27, "magnetic_order": "none", "dimensions_of_bonding": 3, "is_polar": true, "nearest_neighbours_Å": {"B–O": 1.39, "Ge–O": 2.06}, "neighbours": {"Ge": "3 O at 2.06 Å [GeO₃ trigonal pyramid]", "B1 and B2": "4 O at 1.39 to 1.55 Å", "O1 and O2": "2 B at 1.47 to 1.48 Å (123 to 126° apart) and 1 Ge at 2.06 Å", "O3": "2 B at 1.39 and 1.41 Å (125° apart)", "O4": "3 B (1 at 1.52, 1 at 1.54 and 1 at 1.55 Å)"}, "lowest_mixture_of_other_formulas": [{"formula": "B2O3", "space_group": "P3_121", "share_of_atoms": 0.833, "formation_energy_eV_per_atom": -2.544, "structure_is_from": "the Materials Project"}, {"formula": "GeO2", "space_group": "P4_2/mnm", "share_of_atoms": 0.125, "formation_energy_eV_per_atom": -1.818, "structure_is_from": "the Materials Project"}, {"formula": "Ge", "share_of_atoms": 0.042}], "energy_above_that_mixture_meV_per_atom": 33}, "notes_on_the_results": {"notes": ["Through its 3 O, Ge shares corners with 6 B. Through its 4 O, B1 shares corners with 2 Ge and 5 B (B–O–B 116 to 126°). Through its 4 O, B2 shares corners with 1 Ge and 6 B (B–O–B 116 to 125°).", "The formation energy is relative to diamond Ge, α-rhombohedral B and O₂ molecules.", "The relaxed crystal is itself among the listed phases, one built by analogy with a form of SnB₄O₇.", "No moments survive from a start with parallel spins.", "The band gap is indirect, from the zone-boundary point k = (0, 0.5, 0) to Γ. The least direct gap lies at a point near k = (0, 0.19, 0.09). Here k is in the reciprocal axes of the conventional cell."]}, "run_times": {"relaxation_and_ground_state": ["The learned potential PET-MAD, first guess at the structure, which DFT may not use (24 atoms): 23 s on 4 vCPUs (AMD EPYC).", "r²SCAN single point, 2 runs (24 atoms): 25 s (196 k-points) and 27 s (60 k-points, spin-polarised) on 4 vCPUs (AMD EPYC).", "r²SCAN relaxation (24 atoms, 60 k-points, 6 steps): 11 s on 16 vCPUs (AMD EPYC).", "r²SCAN single point with band energies (24 atoms, 60 k-points, bands at 80 k-points): 14 s on 16 vCPUs (AMD EPYC).", "r²SCAN single point with band energies, 3 runs (24 atoms, 60 k-points): from 17 s (bands at 16 k-points) to 19 s (bands at 11 k-points) on 4 vCPUs (AMD EPYC), summing to 53 s.", "Together these used 15 vCPU-minutes."]}}